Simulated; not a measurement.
{"formula": "CeO2", "space_group": "Fm-3m", "property": "the electronic and static permittivities, Born charges and optical vibrations at Γ", "method": {"name": "the dielectric response, starting from the crystal as relaxed in r²SCAN+D3", "program": "our DFT code", "run_in": "r²SCAN+D3", "as_run": ["Our DFT code calculated the response to a field and the vibrations at Γ by perturbation theory in r²SCAN+D3, for the relaxed crystal."], "by_quantity": ["birefringence: r²SCAN+D3, of the electrons alone, at long wavelengths; in size", "refractive index: r²SCAN+D3, of the electrons alone, at long wavelengths"], "in_general": "Perturbation theory gives the electronic permittivity and, except in most magnets, the Born charges. Where it can't take the ground state's functional, another stands in. Harmonic vibrations give the ions' part. Against measurements, r²SCAN's electronic permittivity was typically 5% off (HSE06's 2%), at worst 31% high or 66% low, and the top frequency 3%. Across 120 crystals, r²SCAN's static permittivity was typically 4% off below 20, and 21% above. Our DFT code gives the electrons' response and force constants. A repeat uses VASP. Our own scripts take slopes where runs give only forces or Berry phases, impose symmetry and sum rules, find the modes, and apply Gonze and Lee's formulas."}, "notes": ["Our DFT code calculated the response to a field and the vibrations at Γ by perturbation theory in r²SCAN+D3, for the relaxed crystal."], "values": {"electronic_permittivity": 6.91, "static_permittivity": 27.7, "refractive_index": 2.628, "birefringence": 0, "lowest_optical_vibration_at_Γ_in_cm⁻¹": 273, "highest_vibration_at_Γ_without_the_longitudinal_shift_in_cm⁻¹": 440, "highest_vibration_at_Γ_with_the_longitudinal_shift_in_cm⁻¹": 548}, "structure": {"cell": {"a": 5.424}, "sites": [["Ce", "4a", 0, 0, 0], ["O", "8c", 0.25, 0.25, 0.25]], "relaxed_in": "r²SCAN+D3", "starting_structure": "a measured one from the Crystallography Open Database"}, "notes_on_the_results": {"notes": ["Electronic permittivity ε∞, with the ions held: 6.91. Well below the gap and above the vibrations, the mean gives a refractive index of 2.628.", "Born charges in e, as means over directions: Ce +5.73, O −2.87.", "Static permittivity, with the ions free and the cell held: 27.7. The ions' part comes from the vibration at 273 cm⁻¹, whose kinetic energy is 81% O and 19% Ce.", "Optical vibrations at Γ, without the longitudinal shift, in cm⁻¹: 273* (×3), 440 (×3). Those marked * are infrared-active. The lowest one's kinetic energy is 81% O and 19% Ce, and the highest one's 100% O. With the field that a long polar wave brings, the highest frequency in any direction is 548 cm⁻¹, and that vibration's kinetic energy is 81% O and 19% Ce."]}, "run_times": {"this_calculation": ["Our DFT code, r²SCAN+D3 DFPT Γ-point phonons, permittivity and Born charges with their ground state (3 atoms, 7×7×7 k-mesh, 8×8×8 k-mesh for the field's response in a reduced basis): 1.8 min on 4 vCPUs (Intel Xeon)."]}}